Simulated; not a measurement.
{"formula": "HgBeS2", "space_group": "I-42d", "property": "Seebeck coefficient against doping and temperature", "of": {"carriers": "holes"}, "method": {"name": "Boltzmann equation at a constant relaxation time, on HSE06's bands with spin–orbit coupling, as our own script fitted them to its levels and r²SCAN's", "program": "The DFT code and BoltzTraP2 26.3.1", "known_error": "In our only tests with gaps over 1 eV in r²SCAN, on three oxides and TiCoSb, whose gaps reach 2.2 eV, it fell short of all 14 measured coefficients, typically by a third."}, "notes": ["BoltzTraP2 interpolated the bands from 170 k-points that symmetry leaves distinct, and misses further points near the edges by about 1 meV.", "Each mass is that of one parabolic band with as many holes and the same conductivity or Seebeck coefficient.", "The values without an axis are for grains of all orientations side by side.", "While one sign of carrier conducts, the coefficient depends on how the relaxation time changes with energy, and not on its length. The second set of values has scattering in proportion to the density of states, which in doped crystals missed measurements by more, nearly always falling short, and sometimes had the wrong sign.", "Doping only moves the Fermi level in the static crystal's bands, which is crude at 10²¹ per cm³. Phonon drag and polarons are left out, and whether the crystal can be so doped or so heated isn't calculated.", "The remaining notes are on the crystal's structure and ground state.", "The gap in r²SCAN is typically 20 to 30% too narrow, by our tests."], "values": {"net_doping_per_cm3": [1e+18, 1e+19, 1e+20, 1e+21], "seebeck_coefficient_microvolt_per_K": {"300 K": [538, 347, 189, 80], "600 K": [687, 490, 300, 141], "900 K": [755, 557, 362, 180]}, "seebeck_coefficient_with_scattering_by_density_of_states_microvolt_per_K": {"300 K": [411, 222, 85, 22], "600 K": [557, 361, 181, 58], "900 K": [642, 445, 253, 98]}, "seebeck_coefficient_by_axis_microvolt_per_K": {"a": {"300 K": [556, 362, 195, 81], "600 K": [693, 496, 305, 143], "900 K": [760, 561, 365, 183]}, "c": {"300 K": [511, 322, 178, 80], "600 K": [676, 479, 292, 136], "900 K": [747, 549, 354, 174]}}, "conductivity_over_relaxation_time_1e18_per_ohm_m_s": {"300 K": [0.031, 0.31, 2.9, 25], "600 K": [0.026, 0.26, 2.5, 22], "900 K": [0.022, 0.22, 2.2, 19]}, "conductivity_over_relaxation_time_by_axis_1e18_per_ohm_m_s": {"a": {"300 K": [0.028, 0.28, 2.8, 25], "600 K": [0.026, 0.26, 2.5, 23], "900 K": [0.022, 0.22, 2.2, 20]}, "c": {"300 K": [0.037, 0.36, 3.0, 25], "600 K": [0.027, 0.26, 2.5, 22], "900 K": [0.021, 0.21, 2.1, 18]}}, "fermi_level_below_the_valence_band_top_eV": {"300 K": [-0.08, -0.02, 0.05, 0.18], "600 K": [-0.25, -0.13, -0.01, 0.15], "900 K": [-0.46, -0.28, -0.09, 0.11]}, "conductivity_mass_in_electron_masses": {"300 K": [0.9, 0.92, 0.98, 1.1], "600 K": [1.1, 1.1, 1.1, 1.3], "900 K": [1.3, 1.3, 1.3, 1.5]}, "seebeck_mass_in_electron_masses": {"300 K": [1.4, 1.5, 1.9, 2.8], "600 K": [2.2, 2.3, 2.4, 2.8], "900 K": [2.5, 2.5, 2.6, 2.7]}, "highest_power_factor_over_relaxation_time_1e10_W_per_m_K2_s": {"300 K": 16, "600 K": 44, "900 K": 63}, "doping_at_that_power_factor_per_cm3": {"300 K": 1e+21, "600 K": 1e+21, "900 K": 1e+21}, "seebeck_coefficient_at_that_power_factor_microvolt_per_K": {"300 K": 80, "600 K": 141, "900 K": 180}, "with_a_coefficient_of_at_least_100_microvolt_per_K": {"highest_power_factor_over_relaxation_time_1e10_W_per_m_K2_s": {"300 K": 16}, "doping_at_that_power_factor_per_cm3": {"300 K": 6e+20}, "seebeck_coefficient_at_that_power_factor_microvolt_per_K": {"300 K": 101}}, "gap_of_these_bands_eV": 2.49}, "structure": {"cell": {"a": 5.481, "c": 10.228}, "sites": [["Hg", "4a", 0, 0, 0], ["Be", "4b", 0, 0, 0.5], ["S", "8d", 0.3182, 0.25, 0.125]], "relaxed_in": "r²SCAN", "starting_structure": "a calculated one from the Alexandria database"}, "ground_state": {"method": "r²SCAN", "program": "dft", "energy_above_hull_meV_per_atom": 45, "magnetic_order": "none"}, "notes_on_the_results": {"notes": ["The bands are r²SCAN's, corrected by a fit to HSE06's own levels at 56 k-points. Near the edges the fit misses a point that is left out of it by about 4 meV, on average.", "The bands have a gap of 2.49 eV, against a gap of 1.88 eV in r²SCAN with spin–orbit coupling.", "Within 0.3 eV of their top, the valence bands have maxima at Γ (one valley), at Γ (one valley, 0.13 eV lower) and at Γ (one valley, 0.18 eV lower).", "The highest power factor is sought among the dopings of 10¹⁷ to 10²¹ per cm³ that give the coefficient the carriers' own sign, and leave the Fermi level within 0.5 eV of the gap. At 300, 600 and 900 K it is still rising at one of those limits. At 300 K its coefficient is under 100 μV/K in size, so the carriers' own conduction of heat would leave a poor thermoelectric."]}, "run_times": {"this_property": ["r²SCAN+SOC single point with band energies, 3 runs (8 atoms, 75 k-points): from 9 s (bands at 30 k-points) to 16 s (bands at 81 k-points) on 16 vCPUs (AMD EPYC), summing to 39 s.", "r²SCAN+SOC single point with band energies, 2 runs (8 atoms, 75 k-points): 11 s (bands at 8 k-points) and 13 s (bands at 9 k-points) on 4 vCPUs (AMD EPYC).", "Gaussian-process model of a hybrid's correction to the bands, 3 runs: 2 s each on 4 vCPUs (AMD EPYC), summing to 6 s.", "HSE06+SOC single point with band energies, 2 runs (8 atoms, 32 k-points, light settings): 71 s (bands at 20 k-points) and 91 s (bands at 28 k-points) on 16 vCPUs (AMD EPYC).", "BoltzTraP2, band interpolation and Boltzmann transport (8 atoms, 12 bands, 170 irreducible k-points): 6 s on 4 vCPUs (AMD EPYC).", "BoltzTraP2, band interpolation and search for valleys (8 atoms, 12 bands, 170 irreducible k-points): 4 s on 4 vCPUs (AMD EPYC).", "Together these used 56 vCPU-minutes."]}}